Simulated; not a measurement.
{"title": "GeH₄(g) + H* → GeH₃* + H₂(g), at a surface Si atom on H-covered Si(001)-2×1", "sort": "exchange with a surface group", "process": "epitaxy on Si from the vapour, or its doping, pretreatment or contamination", "equation": "GeH₄(g) + H* → GeH₃* + H₂(g)", "surface": "H-covered Si(001)-2×1: rows of dimers, eight to a cell. Each dangling bond bears H. The site is a surface Si atom. In the equation, * marks a group on the surface.", "molecules": ["germane"], "series": [{"series": "exchange with a surface group, as the reaction changes (crystal: Si; face: (001)-2×1; cover of the other sites: H; at a surface Si atom)", "what_changes": "the reaction", "here": "GeH₄(g) + H* → GeH₃* + H₂(g)"}, {"series": "exchange with a surface group, as the crystal changes (reaction: GeH₄(g) + H* → GeH₃* + H₂(g); face: (001)-2×1; cover of the other sites: H)", "what_changes": "the crystal", "here": "Si, at a surface Si atom"}, {"series": "exchange with a surface group, as the crystal changes (reaction: GeH₄(g) + H* → GeH₃* + H₂(g); face: (001)-2×1; cover of the other sites: H; strain: that of growth on Si; at a surface Si atom)", "what_changes": "the crystal", "here": "Si"}, {"series": "exchange with a surface group, as the face changes (reaction: GeH₄(g) + H* → GeH₃* + H₂(g); crystal: Si; cover of the other sites: H)", "what_changes": "the face", "here": "(001)-2×1, at a surface Si atom"}, {"series": "exchange with a surface group, as the site's atoms change (reaction: GeH₄(g) + H* → GeH₃* + H₂(g); crystal: Si; face: (001)-2×1; cover of the other sites: H)", "what_changes": "the site's atoms", "here": "at a surface Si atom"}, {"series": "exchange with a surface group, as the strain changes (reaction: GeH₄(g) + H* → GeH₃* + H₂(g); crystal: Si; face: (001)-2×1; cover of the other sites: H; at a surface Si atom)", "what_changes": "the strain", "here": "none"}, {"series": "exchange with a surface group, as a guest atom changes (reaction: GeH₄(g) + H* → GeH₃* + H₂(g); crystal: Si; face: (001)-2×1; cover of the other sites: H; at a surface Si atom)", "what_changes": "a guest atom", "here": "none"}], "method": {"slab": "The slab has 7 atomic layers, and was built at the bulk's r²SCAN+rVV10 lattice constants. Its lowest two layers are held, as is the underside's ending of H. The top's reconstruction and cover were chosen, and weren't tested against others. For this record DFT relaxed all but the 64 held atoms of the slab's 160 (Si₁₁₂H₄₈), in a periodic cell of 15.37 by 15.37 Å at 90° (2.36 nm²) that is 27.5 Å high.", "dft": "Plane-wave PAW DFT in our DFT code, with a cutoff of 510 eV (around which the plane waves fade out), the single k-point (0.25, 0.25), Gaussian smearing of 0.02 eV and a dipole correction. Each gas is one molecule in a box, at the same cutoff. Structures were converged on r²SCAN+rVV10's own forces, to 0.03 eV/Å unless a doubt says otherwise, by our optimiser, in which a learned potential only chooses the next point. Each energy is then a single point with a search for lower electronic states, magnetic ones included. The values in HSE06-D3(BJ), rev-vdW-DF2, RPBE and ωB97M-V are such single points on r²SCAN+rVV10's structures, and not those methods' own minima or saddles. RPBE has no dispersion term, so can put a state that dispersion binds, as it does a large adsorbed molecule, far too high.", "search": "Paths were searched with the potential PET-MAD (PET-MAD-S 1.6, learned from r²SCAN without spin), with D3(BJ) added. From 2 choices of reacting atoms it relaxed 144 poses with the bonds half made, tried to climb from 17 of them to saddles, and drove the bonds from 10 other starts, and found 11 paths, repeats included. The choices were of these sorts: the two bonds swap partners; the molecule's Ge atom gives one of its own H atoms to the leaving group, and takes the surface's. 5 of the lowest paths were then tried in DFT. The record gives one that runs downhill from the gas if there is one, and otherwise the lowest, preferring those without side reactions. Each saddle has a negative curvature in DFT, and was followed down on both sides. A lower path, or another reaction altogether, may exist. Any barrier between the gas and the path's start wasn't searched for in DFT.", "clusters": "A value “on a cluster” is the slab's in ωB97M-V, plus the named method's less ωB97M-V's on H14GeSi4, which is cut from each structure around the reacting atoms, with H on its 8 cut bonds. A gas is its own cluster. Those runs are our DFT code's, all-electron and scalar-relativistic, with the functionals in x2c-TZVPPall with added diffuse functions, and with no counterpoise correction. CCSD(T) is on restricted Hartree–Fock orbitals, with a frozen core and frozen natural orbitals, in x2c-TZVPPall, and MP2 adds the step to x2c-QZVPPall with diffuse functions, without extrapolating. Whatever the cluster leaves out, such as most of a molecule's binding by dispersion, stays the hybrid's. As a test of the cut, the change from r²SCAN+rVV10 to ωB97M-V in the barrier differs by 0.01 eV between cluster and slab, or 0% of that value.", "zero_point_terms": "They are harmonic, from the vibrations of 11 atoms at and around the reacting bonds, with all the others held. Each is for r²SCAN+rVV10's own states, and needn't suit a method whose value is between others.", "warnings": "The optimiser's points go through the program's interface for dynamics, which can warn of a trajectory's energy whenever the search jumps to an unrelated structure. A real change of electronic state at a given structure shows against its single point, and is then listed as a doubt."}, "known_errors": ["This sort of step hasn't been checked against measurements. Where 17 of our saddles' energies from the gas were set against experiments, mostly for small molecules on silicon and metals, r²SCAN+rVV10 was off by 0.38 eV on average (70% of their mean size), and too low in 16. On the same structures the error was 0.30 eV (55%) in rev-vdW-DF2, 0.28 eV (51%) in RPBE.", "In 94 random steps of this kind, a second search with two to four times the tries found a path more than 0.1 eV lower, or one with no barrier, in 6, where barriers averaged 1.0 eV. Six slower ones hadn't ended, and neither search can find a mechanism that wasn't among its routes.", "On our structures, mostly of non-metals, VASP's single points repeated 133 of r²SCAN+rVV10's barriers to 0.008 eV on average (1% of their mean size), and 159 reaction energies to 0.012 eV (1%). A finer k-mesh moved such values by under 0.01 eV on average (under 1%), and by 0.17 eV at most.", "Energies are electronic ones, extrapolated to no smearing, with no zero-point, thermal or entropy terms and no spin–orbit coupling. They hold for this slab and coverage, and the slab's size wasn't varied for this case."], "reacting_bonds": {"site_and_mechanism": "the molecule's Ge atom gives one of its own H atoms to the leaving group, and takes the surface's", "bonds_to_form": ["Ge161–Si11", "Ge161–H159", "H163–H162"], "bonds_to_break": ["Ge161–H162", "Ge161–H163", "Si11–H159"]}, "outcome": "Three saddles were found on the path.", "values": [{"quantity": "barrier", "definition": "The energy of saddle 1 less that of the path's start. It's the path's largest rise from a minimum to a later saddle.", "eV": {"r²SCAN+rVV10": 2.08, "CCSD(T) on a cluster": 2.24, "HSE06-D3(BJ)": 2.16, "rev-vdW-DF2": 1.94, "RPBE": 1.99, "ωB97M-V": 2.27}, "agreement": "The slab's 4 methods with dispersion span 0.33 eV, or 16% of r²SCAN+rVV10's value.", "zero_point_term_to_add_eV": {"r²SCAN+rVV10": -0.12}}, {"quantity": "saddle's energy from the gas", "definition": "The energy of saddle 1 less that of the reactants apart. It's negative where the saddle lies below the gas's level.", "eV": {"r²SCAN+rVV10": 1.89, "CCSD(T) on a cluster": 1.98, "HSE06-D3(BJ)": 1.86, "rev-vdW-DF2": 1.74, "RPBE": 2.17, "ωB97M-V": 2.0}, "agreement": "The slab's 4 methods with dispersion agree on the sign, and span 0.26 eV, or 14% of r²SCAN+rVV10's value. RPBE, without dispersion, has the same sign as r²SCAN+rVV10.", "zero_point_term_to_add_eV": {"r²SCAN+rVV10": -0.09}}, {"quantity": "reverse barrier", "definition": "The energy of saddle 1 less that of the path's end. It's the largest such rise on the way back from the path's end.", "eV": {"r²SCAN+rVV10": 2.21, "CCSD(T) on a cluster": 2.31, "HSE06-D3(BJ)": 2.32, "rev-vdW-DF2": 2.12, "RPBE": 2.26, "ωB97M-V": 2.29}, "agreement": "The slab's 4 methods with dispersion span 0.20 eV, or 9% of r²SCAN+rVV10's value.", "zero_point_term_to_add_eV": {"r²SCAN+rVV10": -0.02}}, {"quantity": "largest rise", "definition": "Each method's own largest rise from one state to a later one, between the reactants and the products, among the states that it calculated. In r²SCAN+rVV10 it's from the path's start to saddle 1.", "eV": {"r²SCAN+rVV10": 2.08, "CCSD(T) on a cluster": 2.24, "HSE06-D3(BJ)": 2.16, "rev-vdW-DF2": 1.94, "RPBE": 2.17, "ωB97M-V": 2.27}, "agreement": "The slab's 4 methods with dispersion span 0.33 eV, or 16% of r²SCAN+rVV10's value.", "zero_point_term_to_add_eV": {"r²SCAN+rVV10": -0.12}}, {"quantity": "adsorption energy", "definition": "The energy of the path's start less that of the reactants apart. It's negative where the gas binds, before it reacts. Only places near the reacting sites were searched.", "eV": {"r²SCAN+rVV10": -0.19, "CCSD(T) on a cluster": -0.26, "HSE06-D3(BJ)": -0.3, "rev-vdW-DF2": -0.19, "RPBE": 0.18, "ωB97M-V": -0.27}, "agreement": "The slab's 4 methods with dispersion agree on the sign, and span 0.11 eV, or 58% of r²SCAN+rVV10's value. RPBE, without dispersion, has the opposite sign to r²SCAN+rVV10.", "zero_point_term_to_add_eV": {"r²SCAN+rVV10": 0.03}}, {"quantity": "reaction energy", "definition": "The energy of the products apart less that of the reactants apart. It's negative where the step releases energy. The surface after was relaxed from this path's end, and may not be in its lowest form.", "eV": {"r²SCAN+rVV10": -0.3, "CCSD(T) on a cluster": -0.29, "HSE06-D3(BJ)": -0.41, "rev-vdW-DF2": -0.34, "RPBE": -0.09, "ωB97M-V": -0.25}, "agreement": "The slab's 4 methods with dispersion agree on the sign, and span 0.16 eV, or 53% of r²SCAN+rVV10's value. RPBE, without dispersion, has the same sign as r²SCAN+rVV10.", "zero_point_term_to_add_eV": {"r²SCAN+rVV10": -0.1}}, {"quantity": "reaction energy before anything leaves", "definition": "The energy of the path's end less that of the reactants apart.", "eV": {"r²SCAN+rVV10": -0.32, "CCSD(T) on a cluster": -0.33, "HSE06-D3(BJ)": -0.46, "rev-vdW-DF2": -0.38, "RPBE": -0.09, "ωB97M-V": -0.29}, "agreement": "The slab's 4 methods with dispersion agree on the sign, and span 0.17 eV, or 53% of r²SCAN+rVV10's value. RPBE, without dispersion, has the same sign as r²SCAN+rVV10.", "zero_point_term_to_add_eV": {"r²SCAN+rVV10": -0.06}}, {"quantity": "desorption energy of what leaves", "definition": "The energy of the products apart less that of the path's end. It includes the surface's relaxation afterwards, and no barrier to it was searched for.", "eV": {"r²SCAN+rVV10": 0.02, "CCSD(T) on a cluster": 0.04, "HSE06-D3(BJ)": 0.05, "rev-vdW-DF2": 0.04, "RPBE": 0.0, "ωB97M-V": 0.04}, "agreement": "The slab's 4 methods with dispersion agree on the sign, and span 0.03 eV.", "zero_point_term_to_add_eV": {"r²SCAN+rVV10": -0.04}}], "rate_constants": {"about": "log₁₀ of rates in s⁻¹ over one saddle at one site, by harmonic transition-state theory. Each takes its method's energies, and r²SCAN+rVV10's quantum vibrations of the atoms that the zero-point terms cover, with those under 50 cm⁻¹ raised to that. The spread is that of the methods with dispersion. It isn't the whole error, since tunnelling, other paths, anharmonic motion and the other atoms' entropy are left out. None is given where a barrier is too low for the theory, or from a molecule that the method binds by under 3kT. They haven't been checked against measurements, and aren't rates of growth or etching.", "tables": [{"of": "From the gas over saddle 1. It's for a free site and an ideal gas at 1 Torr, and holds while adsorbed molecules mostly desorb again. None is given where they would mostly fill the site.", "rates": [{"celsius": 400, "log10_per_second": {"r²SCAN+rVV10": -9.4, "CCSD(T) on a cluster": -10.0, "HSE06-D3(BJ)": -9.1, "rev-vdW-DF2": -8.2, "RPBE": -11.4, "ωB97M-V": -10.1}, "spread_in_decades": 1.9}, {"celsius": 600, "log10_per_second": {"r²SCAN+rVV10": -6.0, "CCSD(T) on a cluster": -6.5, "HSE06-D3(BJ)": -5.8, "rev-vdW-DF2": -5.1, "RPBE": -7.6, "ωB97M-V": -6.6}, "spread_in_decades": 1.5}, {"celsius": 800, "log10_per_second": {"r²SCAN+rVV10": -3.9, "CCSD(T) on a cluster": -4.2, "HSE06-D3(BJ)": -3.7, "rev-vdW-DF2": -3.1, "RPBE": -5.2, "ωB97M-V": -4.3}, "spread_in_decades": 1.2}, {"celsius": 1000, "log10_per_second": {"r²SCAN+rVV10": -2.3, "CCSD(T) on a cluster": -2.7, "HSE06-D3(BJ)": -2.2, "rev-vdW-DF2": -1.7, "RPBE": -3.4, "ωB97M-V": -2.8}, "spread_in_decades": 1.1}]}, {"of": "From the path's start over saddle 1. The molecule can desorb instead, so this doesn't rank gases by how readily they react.", "rates": [{"celsius": 400, "log10_per_second": {"r²SCAN+rVV10": null, "CCSD(T) on a cluster": -2.6, "HSE06-D3(BJ)": -2.0, "rev-vdW-DF2": null, "RPBE": null, "ωB97M-V": -2.8}}, {"celsius": 600, "log10_per_second": {"r²SCAN+rVV10": null, "CCSD(T) on a cluster": 1.1, "HSE06-D3(BJ)": 1.6, "rev-vdW-DF2": null, "RPBE": null, "ωB97M-V": 1.0}}]}]}, "notes": ["Where two minima follow each other on the path, the saddle between them wasn't located. They can differ in conformation or in bonding."], "states": {"about": "All of these are r²SCAN+rVV10's, unless a key names another method. An atom's number is its place in the cell, and a bonded neighbour is any atom within about 1.3 times the sum of the covalent radii, which at a saddle can be a mere contact. Energies count from the surface before the step, with any arriving gas far away. An imaginary wavenumber is from DFT's curvature along a direction that the optimiser's model gave, so its size is a lower limit. Stiff vibrations are the harmonic ones above 1300 cm⁻¹, of the atoms around the reacting bonds alone. Bader's charges are left out where their basins were doubtful, and on a slab with covalent bonds between like atoms, where their signs can mislead. Löwdin's are on another scale, and are too positive by the electrons that their orbitals miss, as their mean shows. A slab's gap and edges are those of the whole thin slab at its k-points, surface states and underside included, so they aren't the material's own. Those points omit Γ, so they can overstate even the slab's gap, and serve only to compare states. Where a molecule has no bound empty level, its LUMO is a state of its box. The dipole is the whole cell's, and is positive where its positive end is on top.", "in_order": [{"state": "the surface before the step", "is": "a minimum", "lengths_Å": {"Si11–H159": 1.49}, "stiff_vibrations_per_cm": [2154, 2161], "bonded_neighbours_Å": {"Si11": "H159 1.49, Si23 2.36, Si27 2.36, Si12 2.41", "H159": "Si11 1.49"}, "loewdin_charges_e": {"Si11": 0.15, "H159": -0.04, "mean of all atoms": 0.04}, "gap_eV": {"r²SCAN+rVV10": 1.98, "HSE06-D3(BJ)": 2.43}, "band_edges_from_the_vacuum_eV": {"r²SCAN+rVV10": {"highest_filled": -5.37, "lowest_empty": -3.4}, "HSE06-D3(BJ)": {"highest_filled": -5.62, "lowest_empty": -3.19}}, "dipole_e_Å": 0.21}, {"state": "the arriving gas", "is": "a molecule of GeH₄", "lengths_Å": {"H163–H162": 2.48, "Ge161–H162": 1.52, "Ge161–H163": 1.52}, "stiff_vibrations_per_cm": [2165, 2175, 2176, 2176], "bonded_neighbours_Å": {"Ge161": "H162 1.52, H165 1.52, H164 1.52, H163 1.52", "H162": "Ge161 1.52", "H163": "Ge161 1.52"}, "loewdin_charges_e": {"Ge161": 0.39, "H162": -0.04, "H163": -0.04, "mean of all atoms": 0.04}, "homo_lumo_gap_eV": {"r²SCAN+rVV10": 8.5, "HSE06-D3(BJ)": 8.66}}, {"state": "the path's start", "is": "a minimum", "energy_eV": -0.19, "lengths_Å": {"Ge161–Si11": 4.24, "Ge161–H159": 3.08, "H163–H162": 2.48, "Ge161–H162": 1.52, "Ge161–H163": 1.52, "Si11–H159": 1.49}, "stiff_vibrations_per_cm": [2140, 2155, 2159, 2163, 2169, 2173], "bonded_neighbours_Å": {"Si11": "H159 1.49, Si27 2.36, Si23 2.36, Si12 2.40", "H159": "Si11 1.49", "Ge161": "H163 1.52, H162 1.52, H164 1.52, H165 1.52", "H162": "Ge161 1.52", "H163": "Ge161 1.52"}, "loewdin_charges_e": {"Si11": 0.15, "H159": -0.06, "Ge161": 0.36, "H162": -0.04, "H163": -0.04, "mean of all atoms": 0.04}, "gap_eV": {"r²SCAN+rVV10": 1.97, "HSE06-D3(BJ)": 2.43}, "dipole_e_Å": 0.22}, {"state": "saddle 1", "is": "a saddle", "energy_eV": 1.89, "lengths_Å": {"Ge161–Si11": 4.43, "Ge161–H159": 3.37, "H163–H162": 1.27, "Ge161–H162": 1.56, "Ge161–H163": 1.7, "Si11–H159": 1.49}, "angles_deg": {"H162–Ge161–Si11": 125, "H163–Ge161–Si11": 81, "H159–Si11–Ge161": 38, "H162–Ge161–H159": 115, "H163–Ge161–H159": 70, "Si11–H159–Ge161": 127, "Ge161–H162–H163": 73, "Ge161–H163–H162": 61}, "imaginary_wavenumber_per_cm": 1140, "stiff_vibrations_per_cm": [1589, 2057, 2096, 2128, 2156, 2175], "bonded_neighbours_Å": {"Si11": "H159 1.49, Si27 2.36, Si23 2.36, Si12 2.41", "H159": "Si11 1.49", "Ge161": "H164 1.53, H165 1.53, H162 1.56, H163 1.70", "H162": "Ge161 1.56", "H163": "Ge161 1.70"}, "loewdin_charges_e": {"Si11": 0.15, "H159": -0.04, "Ge161": 0.05, "H162": 0.09, "H163": 0.08, "mean of all atoms": 0.04}, "gap_eV": {"r²SCAN+rVV10": 1.97, "HSE06-D3(BJ)": 2.43}, "dipole_e_Å": 0.24}, {"state": "intermediate 1", "is": "a minimum", "energy_eV": 0.91, "lengths_Å": {"Ge161–Si11": 4.84, "Ge161–H159": 4.22, "H163–H162": 0.74, "Ge161–H162": 4.85, "Ge161–H163": 4.65, "Si11–H159": 1.49}, "other_bonds_since_the_reactants": "H151–Ge161 formed"}, {"state": "saddle 2", "is": "a saddle", "energy_eV": 1.34, "lengths_Å": {"Ge161–Si11": 4.22, "Ge161–H159": 3.13, "H163–H162": 0.79, "Ge161–H162": 1.94, "Ge161–H163": 2.02, "Si11–H159": 1.49}, "angles_deg": {"H162–Ge161–Si11": 136, "H163–Ge161–Si11": 114, "H159–Si11–Ge161": 36, "H162–Ge161–H159": 134, "H163–Ge161–H159": 111, "Si11–H159–Ge161": 128, "Ge161–H162–H163": 85, "Ge161–H163–H162": 73}, "imaginary_wavenumber_per_cm": 34, "stiff_vibrations_per_cm": [1888, 1917, 2150, 2158, 3698], "bonded_neighbours_Å": {"Si11": "H159 1.49, Si23 2.35, Si27 2.36, Si12 2.41", "H159": "Si11 1.49", "Ge161": "H164 1.58, H165 1.59, H162 1.94", "H162": "H163 0.79, Ge161 1.94", "H163": "H162 0.79"}, "loewdin_charges_e": {"Si11": 0.15, "H159": -0.05, "Ge161": 0.1, "H162": 0.1, "H163": 0.14, "mean of all atoms": 0.04}, "gap_eV": {"r²SCAN+rVV10": 1.97, "HSE06-D3(BJ)": 2.43}, "dipole_e_Å": 0.24}, {"state": "intermediate 2", "is": "a minimum", "energy_eV": 0.91, "lengths_Å": {"Ge161–Si11": 3.02, "Ge161–H159": 1.86, "H163–H162": 0.74, "Ge161–H162": 4.55, "Ge161–H163": 4.83, "Si11–H159": 1.59}}, {"state": "intermediate 3", "is": "a minimum", "energy_eV": 1.03, "lengths_Å": {"Ge161–Si11": 2.81, "Ge161–H159": 1.69, "H163–H162": 0.74, "Ge161–H162": 3.08, "Ge161–H163": 3.08, "Si11–H159": 1.66}}, {"state": "saddle 3", "is": "a saddle", "energy_eV": 1.11, "lengths_Å": {"Ge161–Si11": 2.63, "Ge161–H159": 1.55, "H163–H162": 0.74, "Ge161–H162": 3.36, "Ge161–H163": 3.73, "Si11–H159": 2.38}, "angles_deg": {"H162–Ge161–Si11": 114, "H163–Ge161–Si11": 111, "H159–Si11–Ge161": 36, "H162–Ge161–H159": 171, "H163–Ge161–H159": 174, "Si11–H159–Ge161": 81, "Ge161–H162–H163": 114, "Ge161–H163–H162": 55}, "imaginary_wavenumber_per_cm": 432, "stiff_vibrations_per_cm": [2014, 2043, 2047, 2150, 4407], "bonded_neighbours_Å": {"Si11": "Si27 2.36, Si23 2.36, Si12 2.41, Ge161 2.63", "H159": "Ge161 1.55", "Ge161": "H165 1.55, H164 1.55, H159 1.55, Si11 2.63", "H162": "H163 0.74", "H163": "H162 0.74"}, "loewdin_charges_e": {"Si11": 0.19, "H159": -0.02, "Ge161": 0.08, "H162": 0.03, "H163": 0.04, "mean of all atoms": 0.04}, "gap_eV": {"r²SCAN+rVV10": 1.97, "HSE06-D3(BJ)": 2.42}, "dipole_e_Å": 0.21}, {"state": "the path's end", "is": "a minimum", "energy_eV": -0.32, "lengths_Å": {"Ge161–Si11": 2.37, "Ge161–H159": 1.53, "H163–H162": 0.74, "Ge161–H162": 3.63, "Ge161–H163": 3.99, "Si11–H159": 3.23}, "stiff_vibrations_per_cm": [2120, 2133, 2136, 2151, 4412], "bonded_neighbours_Å": {"Si11": "Si27 2.36, Si23 2.36, Si12 2.41, Ge161 2.37", "H159": "Ge161 1.53", "Ge161": "H164 1.53, H165 1.53, H159 1.53, Si11 2.37", "H162": "H163 0.74", "H163": "H162 0.74"}, "loewdin_charges_e": {"Si11": 0.04, "H159": -0.03, "Ge161": 0.25, "H162": 0.04, "H163": 0.03, "mean of all atoms": 0.04}, "gap_eV": {"r²SCAN+rVV10": 1.97, "HSE06-D3(BJ)": 2.43}, "dipole_e_Å": 0.2}, {"state": "the surface after the step", "is": "a minimum", "lengths_Å": {"Ge161–Si11": 2.37, "Ge161–H159": 1.53, "Si11–H159": 3.23}, "stiff_vibrations_per_cm": [2118, 2131, 2133, 2152], "bonded_neighbours_Å": {"Si11": "Si27 2.36, Si23 2.36, Si12 2.41, Ge161 2.37", "H159": "Ge161 1.53", "Ge161": "H165 1.53, H159 1.53, H164 1.53, Si11 2.37"}, "loewdin_charges_e": {"Si11": 0.04, "H159": -0.03, "Ge161": 0.25, "mean of all atoms": 0.04}, "gap_eV": {"r²SCAN+rVV10": 1.97, "HSE06-D3(BJ)": 2.43}, "band_edges_from_the_vacuum_eV": {"r²SCAN+rVV10": {"highest_filled": -5.38, "lowest_empty": -3.4}, "HSE06-D3(BJ)": {"highest_filled": -5.63, "lowest_empty": -3.2}}, "dipole_e_Å": 0.2}, {"state": "the leaving gas", "is": "a molecule of H₂", "lengths_Å": {"H163–H162": 0.74}, "stiff_vibrations_per_cm": [4431], "bonded_neighbours_Å": {"H162": "H163 0.74", "H163": "H162 0.74"}, "loewdin_charges_e": {"H162": 0.04, "H163": 0.04, "mean of all atoms": 0.04}, "homo_lumo_gap_eV": {"r²SCAN+rVV10": 10.91, "HSE06-D3(BJ)": 11.49}}]}, "structures": {"about": "Positions in Å of the reacting groups and the atoms that hold them, with the vacuum along +z. The slab is periodic in its plane, so two bonded atoms may be printed a cell apart. The minima and saddles are r²SCAN+rVV10's.", "the path's start": "Si11 8.42 7.69 14.99; Si12 10.83 7.69 14.98; Si23 7.80 5.77 13.78; Si27 7.80 9.61 13.77; H159 7.92 7.71 16.39; Ge161 5.74 6.11 17.86; H162 4.45 5.55 18.45; H163 5.79 7.61 18.09; H164 6.94 5.45 18.52; H165 5.77 5.82 16.36", "saddle 1": "Si11 8.42 7.70 14.99; Si12 10.82 7.69 14.98; Si23 7.80 5.77 13.78; Si27 7.80 9.61 13.77; H159 7.90 7.72 16.39; Ge161 5.93 5.40 17.85; H162 4.72 5.96 18.64; H163 5.34 6.96 18.16; H164 7.21 5.99 18.44; H165 5.78 5.85 16.39", "saddle 2": "Si11 8.42 7.68 14.99; Si12 10.83 7.69 14.98; Si23 7.80 5.76 13.77; Si27 7.80 9.61 13.77; H159 7.91 7.68 16.39; Ge161 6.08 5.54 17.77; H162 4.22 5.50 18.29; H163 4.17 6.18 17.90; H164 6.10 7.10 18.02; H165 5.64 5.72 16.26", "saddle 3": "Si11 8.40 7.69 15.00; Si12 10.81 7.69 14.98; Si23 7.80 5.77 13.77; Si27 7.80 9.60 13.76; H159 8.41 8.91 17.05; Ge161 7.50 7.73 17.47; H162 6.00 4.87 18.42; H163 5.32 4.78 18.14; H164 6.38 7.72 16.41; H165 8.36 6.48 17.13", "the path's end": "Si11 8.41 7.69 14.99; Si12 10.81 7.69 14.98; Si23 7.80 5.77 13.77; Si27 7.80 9.61 13.76; H159 8.16 8.96 17.94; Ge161 7.62 7.72 17.23; H162 5.88 4.83 18.55; H163 5.20 4.72 18.26; H164 6.10 7.75 17.28; H165 8.11 6.49 17.98"}, "run_times": ["relaxations with the learned potential PET-MAD and D3(BJ) (160 atoms): 26 s on 8 vCPUs (AMD EPYC).", "search for the step's paths with the learned potential PET-MAD and D3(BJ) (165 atoms): 4,299 s on 16 vCPUs (AMD EPYC).", "r²SCAN+rVV10 relaxation in our DFT code, with the learned potential PET-MAD choosing the steps, 5 runs (160 to 165 atoms): 46 to 153 s each on 16 vCPUs (AMD EPYC).", "r²SCAN+rVV10 single point in our DFT code, with a search for lower electronic states, 13 runs (160 to 165 atoms): 113 to 185 s each on 16 vCPUs (AMD EPYC, Intel Xeon).", "r²SCAN+rVV10 relaxation of a molecule in our DFT code, with the learned potential PET-MAD choosing the steps, 2 runs (2 to 5 atoms): 18 to 19 s each on 8 vCPUs (AMD EPYC).", "r²SCAN+rVV10 single point of a molecule in our DFT code, with a search for lower electronic states, 2 runs (2 to 5 atoms): 19 to 25 s each on 8 vCPUs (AMD EPYC).", "r²SCAN+rVV10 search for saddles and their ends in our DFT code, with the learned potential PET-MAD choosing the steps (165 atoms): 3,844 s on 16 vCPUs (AMD EPYC).", "rev-vdW-DF2 single point of a molecule in our DFT code, with a search for lower electronic states, 2 runs (2 to 5 atoms): 9 to 11 s each on 8 vCPUs (AMD EPYC).", "RPBE single point of a molecule in our DFT code, with a search for lower electronic states, 2 runs (2 to 5 atoms): 6 to 7 s each on 8 vCPUs (AMD EPYC).", "HSE06-D3(BJ) single point of a molecule in our DFT code, with a search for lower electronic states, 2 runs (2 to 5 atoms): 10 to 16 s each on 8 vCPUs (AMD EPYC).", "ωB97M-V single point of a molecule in our DFT code, with a search for lower electronic states, 2 runs (2 to 5 atoms): 36 to 48 s each on 8 vCPUs (AMD EPYC).", "rev-vdW-DF2 single point in our DFT code, with a search for lower electronic states (160 atoms): 60 s on 16 vCPUs (AMD EPYC).", "RPBE single point in our DFT code, with a search for lower electronic states (160 atoms): 47 s on 16 vCPUs (AMD EPYC).", "HSE06-D3(BJ) single point in our DFT code, with a search for lower electronic states (160 atoms): 34 s on one H200.", "ωB97M-V single point in our DFT code, with a search for lower electronic states (160 atoms): 67 s on one H200.", "rev-vdW-DF2 single points on 6 structures in our DFT code, with a search for lower electronic states (165 atoms): 670 s on 16 vCPUs (AMD EPYC).", "RPBE single points on 6 structures in our DFT code, with a search for lower electronic states (165 atoms): 501 s on 16 vCPUs (AMD EPYC).", "HSE06-D3(BJ) single points on 6 structures in our DFT code, with a search for lower electronic states (165 atoms): 128 s on one H200.", "ωB97M-V single points on 6 structures in our DFT code, with a search for lower electronic states (165 atoms): 379 s on one H200.", "r²SCAN+rVV10 force constants by finite differences in our DFT code, 7 runs (160 to 165 atoms): 451 to 1,280 s each on 16 vCPUs (AMD EPYC).", "r²SCAN+rVV10 force constants by finite differences in our DFT code, 2 runs (2 to 5 atoms): 39 to 53 s each on 8 vCPUs (AMD EPYC).", "single points of a molecule or a capped cluster in HSE06-D3(BJ), ωB97M-V, r²SCAN+rVV10, in a triple-zeta basis, in our DFT code, 9 runs (2 to 19 atoms): 4 to 19 s each on 8 vCPUs (AMD EPYC, Intel Xeon).", "CCSD(T) of a molecule or a capped cluster in a triple-zeta basis, with MP2 in a quadruple-zeta one, in our DFT code, 3 runs (2 to 14 atoms): 5 to 69 s each on 8 vCPUs (AMD EPYC, Intel Xeon).", "CCSD(T) of a molecule or a capped cluster in a triple-zeta basis, with MP2 in a quadruple-zeta one, in our DFT code, 6 runs (17 to 19 atoms): 55 to 86 s each on 16 vCPUs (AMD EPYC, Intel Xeon)."]}